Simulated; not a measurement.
{"formula": "HfSiO4", "space_group": "I4_1/a", "property": "spin–orbit splittings at the band edges", "method": {"name": "r²SCAN with spin–orbit coupling", "program": "dft", "known_error": "In our tests on 11 semiconductors with no atom heavier than tellurium, r²SCAN's split-off energies were typically 5% under the measured ones (in Carrier and Wei, arXiv:cond-mat/0403409), while its gaps are usually too narrow, and its spin splittings have had only one test against measurement (Sakano et al., arXiv:1205.3005)."}, "notes": ["The bands, and so the gap, were made self-consistent with spin–orbit coupling, with no atom moved.", "The crystal has an inversion, which with time reversal keeps every level twofold, so no band's spins are split.", "Coordinates of k are in the reciprocal axes of the conventional cell.", "The remaining notes are on the crystal's structure and ground state.", "The gap in r²SCAN is typically 20 to 30% too narrow, by our tests."], "values": {"r²SCAN_gap_without_the_coupling_eV": 5.47, "r²SCAN_gap_with_the_coupling_eV": 5.44, "valence_top_at": "Γ", "conduction_bottom_at": "near k = (0.32, 0.43, 0.67)", "valence_spin_splitting_meV": 0, "valence_spin_splitting_coefficient_α_eV_Å": 0, "conduction_spin_splitting_meV": 0, "conduction_spin_splitting_coefficient_α_eV_Å": 0}, "measured": ["Measured on HfSiO4 (amorphous): band gap 6.0 eV."], "structure": {"origin_choice": 2, "cell": {"a": 4.72, "c": 10.461}, "sites": [["Hf", "4a", 0, 0.25, 0.125], ["Si", "4b", 0, 0.25, 0.625], ["O", "16f", 0.1577, 0.0103, 0.2975]], "relaxed_in": "r²SCAN", "starting_structure": "a calculated one from the Alexandria database"}, "ground_state": {"method": "r²SCAN", "program": "dft", "energy_above_hull_meV_per_atom": 71, "magnetic_order": "none"}, "notes_on_the_results": {"notes": ["Without the coupling, neither edge is a threefold level that lies clear of the other bands, so no split-off energy is given.", "The remaining notes are on the crystal's structure and ground state.", "The crystal lies 71 meV per atom above another structure of this formula, a measured one (COD 9000852) in space group I4_1/amd."]}, "run_times": {"this_property": ["r²SCAN+SOC single point with band energies (12 atoms, 75 k-points, with a search for the band edges over many further k-points): 12 s on 16 vCPUs (AMD EPYC)."]}}